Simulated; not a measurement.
{"formula": "K2GaNpCl6", "space_group": "R3", "property": "effective masses", "method": {"name": "r²SCAN+rVV10 without spin–orbit coupling or phonons, as the bare bands' conductivity masses, averaged over each edge's carriers at 300 K", "program": "The DFT code and BoltzTraP2 26.3.1"}, "notes": ["A carrier's mass is the harmonic mean over directions.", "The distance to the next band is the least at one k-point, among the states within 0.1 eV of the edge.", "A density-of-states mass is that of one band with both spins which would hold as many carriers.", "The moments are held in their order, which a real crystal may have lost at 300 K. Another order, even of nearly the same energy, can halve or double a heavy mass.", "Values are capped at 50 mₑ. A heavier mass is only rough, and the interpolation's noise can make it far too light.", "In reality an actinide's 5f bands are much changed by spin–orbit coupling and by correlation, which are left out, so the figures for any edge that is made of them are only a rough guide.", "Coordinates of k are in the reciprocal axes of the conventional cell.", "The remaining notes are on the crystal's structure and ground state.", "A partly filled 5f shell has several states in r²SCAN, and a calculation can end in one that is up to 0.1 eV per atom above the lowest, with another gap and another ranking of the magnetic orders.", "The ground state's moments on neptunium are the spins alone, without the orbital moments that spin–orbit coupling brings. The real moments on neptunium, and their order, may be quite different, or they may vanish.", "r²SCAN puts the filled 5f levels of neptunium too high and the empty ones too low, so the real gap may be much wider than r²SCAN's, as it was by 1.5 to 2 eV in our tests of three dioxides.", "r²SCAN+rVV10 can choose the wrong magnetic order, or give one to a crystal that really has none."], "caution": "Some of these results are doubtful; see the notes after them.", "structure": {"cell": {"a": 7.624, "c": 18.953}, "sites": [["K", "3a", 0, 0, 0], ["K", "3a", 0, 0, 0.49], ["Ga", "3a", 0, 0, 0.2156], ["Np", "3a", 0, 0, 0.7078], ["Cl", "9b", 0.001, 0.3943, 0.4491], ["Cl", "9b", 0.0685, 0.6944, 0.2825]], "relaxed_in": "r²SCAN+rVV10", "starting_structure": "a calculated one from the Alexandria database"}, "values": {"electron_mass_mₑ": "over 50", "electron_masses_by_direction_mₑ": {"in the ab plane": "over 50", "along c": "over 50"}, "electron_density_of_states_mass_mₑ": 21, "effective_density_of_conduction_states_at_300_K_per_cm3": 2.5e+21, "conduction_bottom_at": "zone-boundary point k = (0, 0.5, 1)", "distance_to_the_next_conduction_band_of_its_spin_eV": 0.09, "distance_to_the_conduction_bottom_of_the_other_spin_eV": 0.77, "hole_mass_mₑ": 21, "hole_masses_by_direction_mₑ": {"in the ab plane": 17, "along c": 45}, "hole_density_of_states_mass_mₑ": 5.8, "effective_density_of_valence_states_at_300_K_per_cm3": 3.5e+20, "valence_top_at": "zone-boundary point k = (0, 0, 1.5)", "distance_to_the_next_valence_band_of_its_spin_eV": 0.1, "distance_to_the_valence_top_of_the_other_spin_eV": 1.49}, "ground_state": {"method": "r²SCAN+rVV10", "program": "dft", "energy_above_hull_meV_per_atom": 129, "magnetic_order": "ferromagnetic", "kind_of_order_is_decided_in_this_method": false}, "notes_on_the_results": {"notes": ["Electrons, whose edge lies at the zone-boundary point k = (0, 0.5, 1): 350 mₑ in the ab plane and 730 along c, with a harmonic mean of 420. Their density-of-states mass, that of one band with both spins which would hold as many carriers as all their valleys do, is 21.3 mₑ. At the edge's own wavevector, the next band of its spin lies 0.10 eV higher. Among the states within 0.1 eV of the edge, that vertical distance falls to about 0.09 eV. The other spin's edge lies about 0.77 eV higher.", "HSE06 puts the valence top at zone-boundary point k = (0.5, 0, 0.5), so the holes' masses may differ from these.", "The gap of these bands, 1.85 eV, is well under HSE06's, 3.65, so their edges may be other states than the real ones, or have other shapes.", "The remaining notes are on the crystal's structure and ground state.", "The magnetic order is undecided, since the lowest states are too close to rank with confidence. The spins lie 7.6 Å or more apart and hardly couple, so they would be paramagnetic at all but the lowest temperatures."], "on_the_method": {"known_error": "We have no test on magnets or on bands as narrow as its electrons' and holes', whose masses depend strongly on the functional, and whose real carriers often hop as small polarons."}}, "run_times": {"this_property": ["r²SCAN+rVV10 single point with band energies, 5 runs (10 atoms, 128 k-points, spin-polarised): from 31 s (bands at 48 k-points) to 3.2 min (bands at 320 k-points) on 16 vCPUs, summing to 7.0 min.", "BoltzTraP2, band interpolation and Boltzmann transport (10 atoms, 7 bands, 48 irreducible k-points): 4 s on 4 vCPUs (AMD EPYC).", "Together these used 1.9 vCPU-hours."]}}